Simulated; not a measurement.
{"formula": "InGa2PaBr8", "space_group": "P2/m", "property": "refractive index and optical absorption", "method": {"name": "r²SCAN+rVV10 by independent particles, moved to HSE06's gap, without excitons, local fields, phonons or spin–orbit coupling", "program": "dft", "known_error": "In our tests on 54 crystals with direct gaps over 1.2 eV, it missed the refractive index measured below the gap by 3% on average, while Abbe numbers were about a quarter too high, and absorption near the edge was often only half the measured."}, "notes": ["The onsets share the error of HSE06's gap. In our three tests on gaps that end in an empty f level, HSE06 without spin–orbit coupling lay 0 to 1.1 eV above the measured optical gap.", "Coordinates of k are in the reciprocal axes of the conventional cell.", "The remaining notes are on the crystal's structure and ground state.", "Few compounds of Pa have been made, so a missing competing phase is likelier than usual.", "Where empty 5f levels set the gap, that in r²SCAN+rVV10 can be far narrower than a hybrid functional's, and we haven't tested it against measurement.", "With spin–orbit coupling a gap in r²SCAN+rVV10 is usually too narrow, so it needn't be nearer the real one than the gap without."], "caution": "Some of these results are doubtful; see the notes after them.", "values": {"refractive_index_at_long_wavelengths": 2.15, "electronic_permittivity": 4.64, "refractive_index_at_589_nm": 2.76, "refractive_index_at_589_nm_by_polarisation": {"nearly perpendicular to the bc plane": 2.35, "at 9° from c": 2.91, "along b": 3.01}, "birefringence_at_long_wavelengths": 0.128, "birefringence_at_589_nm": 0.661, "abbe_number": null, "onset_of_direct_absorption_at_1_per_μm_eV": 1.91, "onset_above_band_gap_eV": 0.22, "onset_of_direct_absorption_at_10_per_μm_eV": 2.12, "direct_absorption_at_589_nm_per_μm": 8.3, "efficiency_of_an_ideal_solar_cell_0.5_μm_thick_by_direct_absorption_percent": 21.7}, "structure": {"cell": {"a": 6.634, "b": 9.108, "c": 7.244, "beta": 89.91}, "sites": [["In", "1a", 0, 0, 0], ["Ga", "2l", 0.5, 0.2209, 0.5], ["Pa", "1b", 0, 0.5, 0], ["Br", "2m", 0.2654, 0, 0.3564], ["Br", "2n", 0.2126, 0.5, 0.3161], ["Br", "4o", 0.2456, 0.2843, 0.8656]], "relaxed_in": "r²SCAN+rVV10", "starting_structure": "a calculated one from the Alexandria database"}, "ground_state": {"method": "r²SCAN+rVV10", "program": "dft", "energy_above_hull_meV_per_atom": 112, "magnetic_order": "none"}, "notes_on_the_results": {"notes": ["Every transition is moved up by 0.88 eV, which makes the least direct gap 1.70 eV, as in HSE06. That is also its band gap, to within 0.02 eV.", "The transition across r²SCAN+rVV10's least direct gap, at the zone-boundary point k = (0.5, 0, 0), is forbidden or nearly so: its Kane energy 2|p|²/m is under 0.01 eV. The first transition at that point whose mean Kane energy is 1 eV or more lies 3.02 eV higher.", "Some polarisation reaches 1 per μm at 1.88 eV, and at 2.00 eV all of them do, a spread of 0.12 eV. The first polarisation lies nearly perpendicular to the bc plane and the last along b, 90° apart.", "Up to 9 eV, the mean ε₂, smoothed by 0.1 eV, has peaks of 3.1 at 2.3 eV, 3.8 at 4.3 eV, 4.2 at 5.1 eV and 7.1 at 6.5 eV.", "Light of 589 nm lies above the direct gap, so the index there is the real part of a complex one, which we haven't tested and which can change fast with the wavelength. The mean index doesn't rise from 656 nm to 486, where it is 2.54 and 2.09, so it has no Abbe number.", "Sunlight (AM1.5G) offers 22.8 mA/cm² above the band gap of 1.69 eV, of which a film 500 nm thick on a mirror, with no reflection at its front, absorbs 17.1. With only the radiative loss of a perfect absorber with that gap, a film's efficiency would be 21.7%. That is as uncertain as the absorption near the edge.", "The shift exceeds the gap that it corrects, so the strength of the absorption near the edge is uncertain. Local fields would lower the index and the absorption most for light polarised perpendicular to its layers. In our tests on four layered semiconductors, that index less the one within the layers was 0.2 to 0.6 too high, so a large birefringence may be half the real one, and a small one many times too small or of the wrong sign. If p, d or f levels of Pa form a band edge, spin–orbit coupling mixes them, which can brighten a weak or forbidden transition, though not one that parity forbids, and can shrink the spread between polarisations. r²SCAN+rVV10 misplaces the f levels of Pa, so the transitions from or to them are unreliable.", "Spin–orbit coupling, which is left out, narrows the least direct gap by 0.23 eV, and may move the onsets by as much. The absorption at 589 nm could then be much stronger."]}, "run_times": {"this_property": ["HSE06 single point with band energies (12 atoms, 32 k-points, bands at 3 k-points): 2.1 min on 32 vCPUs (Intel Xeon).", "r²SCAN+rVV10 single point with independent-particle optics (12 atoms, 72 k-points, 36-point k-mesh for the optics, 141 bands, k·p interpolation between the k-points): 43 s on 16 vCPUs (Intel Xeon).", "r²SCAN+rVV10 single point with independent-particle optics (12 atoms, 72 k-points, 1 k-point for the optics, 33 empty bands): 40 s on 16 vCPUs (Intel Xeon).", "Together these used 89 vCPU-minutes."]}}